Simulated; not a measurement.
{"formula": "Sr2YbNbO6", "space_group": "P2_1/c", "property": "the electronic and static permittivities, Born charges and optical vibrations at Γ", "method": {"name": "the dielectric response, starting from the crystal as relaxed in HSE06+D3", "program": "our DFT code", "run_in": "HSE06+D3", "as_run": ["Our DFT code calculated the response to a field and the vibrations at Γ by perturbation theory in HSE06+D3, for the relaxed crystal, in its magnetic order. The force constants come from a coarser k-mesh than usual, on which soft polar vibrations come out too soft."], "by_quantity": ["birefringence: HSE06+D3, of the electrons alone, at long wavelengths; in size", "refractive index: HSE06+D3, of the electrons alone, at long wavelengths"], "in_general": "Perturbation theory gives the electronic permittivity and, except in most magnets, the Born charges. Where it can't take the ground state's functional, another stands in. Harmonic vibrations give the ions' part. Against measurements, r²SCAN's electronic permittivity was typically 5% off (HSE06's 2%), at worst 31% high or 66% low, and the top frequency 3%. Across 120 crystals, r²SCAN's static permittivity was typically 4% off below 20, and 21% above. Our DFT code gives the electrons' response and force constants. A repeat uses VASP. Our own scripts take slopes where runs give only forces or Berry phases, impose symmetry and sum rules, find the modes, and apply Gonze and Lee's formulas."}, "notes": ["Our DFT code calculated the response to a field and the vibrations at Γ by perturbation theory in HSE06+D3, for the relaxed crystal, in its magnetic order. The force constants come from a coarser k-mesh than usual, on which soft polar vibrations come out too soft."], "structure": {"cell": {"a": 5.724, "b": 5.782, "c": 9.915, "beta": 125.07}, "sites": [["Sr", "4e", 0.2573, 0.0351, 0.7497], ["Yb", "2a", 0, 0, 0], ["Nb", "2d", 0.5, 0, 0.5], ["O", "4e", 0.1851, 0.0227, 0.2636], ["O", "4e", 0.2651, 0.6995, 0.0396], ["O", "4e", 0.3468, 0.2245, 0.0436]], "relaxed_in": "HSE06+D3", "starting_structure": "a measured one from the Crystallography Open Database"}, "values": {"electronic_permittivity": 4.07, "static_permittivity": 27.6, "refractive_index": 2.017, "birefringence": 0.008, "lowest_optical_vibration_at_Γ_in_cm⁻¹": 89, "highest_vibration_at_Γ_without_the_longitudinal_shift_in_cm⁻¹": 825, "highest_vibration_at_Γ_with_the_longitudinal_shift_in_cm⁻¹": 825}, "notes_on_the_results": {"notes": ["Electronic permittivity ε∞, with the ions held: 4.07 along b, and from 4.05 to 4.08 in the plane of a and c, with a mean of 4.07. Well below the gap and above the vibrations, the mean gives a refractive index of 2.017, and the birefringence is 0.008.", "Born charges in e, as means over directions: Sr +2.50, Yb +4.45, Nb +6.81, O1 −2.71 (principal values −4.47, −1.94 and −1.73), O2 −2.71 (principal values −4.46, −1.89 and −1.77), O3 −2.71 (principal values −4.48, −1.86 and −1.78).", "Static permittivity, with the ions free and the cell held: 27.9 along b, and from 25.7 to 29.3 in the plane of a and c, with a mean of 27.6. Of the 23.5 that the ions add to the mean, 4.11 comes from the vibration at 184 cm⁻¹ (kinetic energy 59% O and 31% Yb), 3.36 from that at 175 cm⁻¹ (54% O, 24% Yb and 16% Nb) and 2.86 from that at 177 cm⁻¹ (50% Yb and 42% O). The lowest vibration that adds 0.1 or more is at 89 cm⁻¹ (44% Yb, 34% Sr and 14% O), and adds 0.14. The polar vibrations' mean frequency, weighted by what each adds and taken over inverse squares, is 176 cm⁻¹.", "Optical vibrations at Γ, without the longitudinal shift, run from 89 to 825 cm⁻¹, and number 57. The lowest one's kinetic energy is 44% Yb, 34% Sr and 14% O, and the highest one's 100% O. With the field that a long polar wave brings, the polar vibrations reach 738 cm⁻¹ at most, so the highest frequency is still the 825 of one that isn't polar."]}, "run_times": {"this_calculation": ["Our DFT code, HSE06+D3 DFPT Γ-point phonons with their ground state, with its SCF unconverged (20 atoms, 18 k-points, spin-polarised): 77 s on 32 vCPUs (Intel Xeon).", "Our DFT code, HSE06+D3 DFPT Γ-point phonons with their ground state (20 atoms, 18 k-points, spin-polarised): 68 min on 32 vCPUs (Intel Xeon).", "Our DFT code, HSE06 single point (20 atoms, 36 k-points, spin-polarised): 12 min on 16 vCPUs (AMD EPYC).", "Our DFT code, HSE06 DFPT permittivity and Born charges with their ground state (20 atoms, 36 k-points, spin-polarised): 43 min on 32 vCPUs (Intel Xeon).", "Together these used 63 vCPU-hours."]}}